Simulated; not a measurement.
{"material": "A free film of monoclinic (P2₁/c) HfO2 with (-111) faces, 6 layers of cations thick, in a 2×1 cell, at its crystal's own lattice, bare, doped with 1 × (2 La for Hf and 1 O vacancy) in the cell", "series": ["A free film of monoclinic (P2₁/c) HfO2 with (-111) faces, 6 layers of cations thick, at its crystal's own lattice, bare, doped with 1 × (2 La for Hf and 1 O vacancy) in the cell. What changes is the cell, in which a larger one dilutes the dopants.", "A free film of monoclinic (P2₁/c) HfO2 with (-111) faces, 6 layers of cations thick, in a 2×1 cell, at its crystal's own lattice, bare, doped with 1 × (a dopant's neutral group) in the cell. What changes is the dopant.", "A free film of a compound in the phase monoclinic (P2₁/c) with (-111) faces, 6 layers of cations thick, in a 2×1 cell, at its crystal's own lattice, bare, doped with 1 × (2 La for the host's cation and 1 O vacancy) in the cell. What changes is the compound.", "A free film of HfO2, 6 layers of cations thick, with 8 in each, at its crystal's own lattice, doped with 1 × (2 La for Hf and 1 O vacancy) in the cell. What changes is the phase and its face."], "method": "Plane-wave PAW DFT in VASP 6.6.1, with static nuclei and a 600 eV cutoff, on a neutral periodic film of Hf46La2O95 with 14 Å of vacuum and a dipole correction. It was cut from the crystal's r²SCAN+rVV10 structure (indexed on a cell of 5.087, 5.183 and 5.249 Å at 90.0°, 99.3° and 90.0°), with a face of 13.386 × 7.262 Å at 63.7°. Energies are on a 1×1 k-mesh that is shifted off Γ. Levels are on a 1×2 one with Γ, which can miss a band's edge, and so are HSE06's energies, as differences from r²SCAN+rVV10's. One-shot HSE06 is HSE06's energy and levels on r²SCAN+rVV10's orbitals, without self-consistency. There is no vibrational energy, substrate or electrode. The cell has 48 cation sites, 8 in each layer, so the dopants aren't dilute. At each depth the learned potential PET-MAD, with an electrostatic term of ours, searched their sites and surroundings, from the undoped film's r²SCAN+rVV10 structure. The dopants stay in the named layers of cations, or for an anion beside them, and anything that only balances their charge may lie about a layer further. The middle is only 2 layers under a face's, so it isn't the bulk. It is both central layers, which dopants may share, so the sign of the vacuum's step there can depend on which the search took. r²SCAN+rVV10 relaxed the lowest few, with every atom free and steps from PET-MAD, and the other functionals' values are single points on the lowest that keeps the phase, or failing that the lowest. For the solution energy the undoped film takes up 2 cations of hexagonal La2O3 and gives off 2 cations of monoclinic HfO2. By our own mark, a doped film keeps its phase if the bonds of the half of its cations that lie furthest from the dopants are, as vectors, within 0.16 Å of the undoped film's on average.", "known_errors": ["r²SCAN+rVV10's segregation energies, against 4 estimated from annealed surfaces (Y in ZrO2 and Al2O3, Ca in MgO and Mg in Al2O3): 143% off on average (our mark is 50%), and 3 are too large in size; 4 of 4 have the right sign. This missed our marks. Their trends across dopants, and the solution energies, are unchecked.", "The crystals' ionisation energies in HSE06, one-shot or self-consistent, against 9 from photoemission on oxides and GaN: 7% off on average (our mark is 10%), and 3 are too large in size; the changes between them are 71% off (mark 50%), and 24 of 27 go the right way. This missed our marks.", "A search with twice the effort, from another seed, found a lower form, by over 0.05 eV a cell, in 3 of 35 of the dopants' depths that keep their phase. The largest gain was 1.05 eV a cell, or 70% of their mean solution energy.", "In PBEsol, Quantum ESPRESSO's energies for each area differ from VASP's by 1.1% on average, in 82 of our bare films.", "On average over the 348 of our bare HfO2 films that had both, one-shot HSE06 differs from self-consistent HSE06 by 0.3% in the energy for each area, +0.05 eV (+0.6%) in the ionisation energy and +0.13 eV (+2.5%) in the gap.", "Another code, our DFT code, with its own PAW files, puts the polar, antipolar and tetragonal crystals' r²SCAN+rVV10 energies over the monoclinic's within 2.1 meV per cation of VASP's, and within 3.5%.", "A dopant's own empty level may be further off. One-shot gaps are wider than self-consistent ones by 10% in TiO2, 32% in CeO2, and within 5% of them in our other compounds that had both.", "A doped film often has several nearly tied forms, and which is lowest can change the vacuum's step by 1 eV, or as much as its whole size."], "thickness_at_the_crystal's_density_nm": 1.88, "segregation_energy_eV_per_La": {"about": "The film's energy with the dopants there, over that with them in its middle.", "in the top layer": {"r²SCAN+rVV10": -1.984, "r²SCAN": -1.955, "PBEsol": -1.811, "LDA": -1.867, "one-shot HSE06": -1.913, "methods_agree_on_the_sign": "yes"}, "in the second layer": {"r²SCAN+rVV10": -0.131, "r²SCAN": -0.144, "PBEsol": -0.175, "LDA": -0.213, "one-shot HSE06": -0.175, "methods_agree_on_the_sign": "yes"}}, "about_the_edges": "Against the vacuum beside each face. The film's own edges are its last filled and first empty levels, wherever in the film they lie.", "the_undoped_film's_own_edges_eV": {"r²SCAN+rVV10": {"top": {"ionisation_energy": 6.85, "electron_affinity": 2.66}, "bottom": {"ionisation_energy": 6.85, "electron_affinity": 2.66}, "gap": 4.18}, "one-shot HSE06": {"top": {"ionisation_energy": 7.6, "electron_affinity": 2.2}, "bottom": {"ionisation_energy": 7.6, "electron_affinity": 2.2}, "gap": 5.4}}, "about_the_sites": "Coordinations are Hoppe's effective ones, with their weighted bond lengths, and charges are Bader's. A vacancy's place is the undoped film's O site that is left over when the others are paired with the doped film's anions. Those often move so that two or more sites share the vacancy, and another of them, a few Å away, could then as well have been given.", "with_the_dopants": {"in the top layer": {"search": "PET-MAD relaxed 814 starts, of which 0 left the phase, and r²SCAN+rVV10 relaxed 2. Of PET-MAD's starts, 3 came from the forms that like dopants or hosts take. The others ended +0.02 eV from this one.", "r²SCAN+rVV10_change_in_the_bonds_far_from_them_A": 0.0, "that_change_in_each_layer_from_the_top_A": [0.35, 0.08, 0.02, 0.01, 0.0, 0.0], "solution_energy_eV_per_La": {"r²SCAN+rVV10": -0.742, "r²SCAN": -0.706, "PBEsol": -0.712, "LDA": -0.85, "one-shot HSE06": -0.736, "methods_agree_on_the_sign": "yes"}, "change_from_the_undoped_film_in_the_top's_vacuum_over_the_bottom's_eV": {"r²SCAN+rVV10": -0.85, "r²SCAN": -0.85, "PBEsol": -0.82, "LDA": -0.83}, "the_film's_own_edges_eV": {"r²SCAN+rVV10": {"top": {"ionisation_energy": 6.0, "electron_affinity": 1.92}, "bottom": {"ionisation_energy": 6.85, "electron_affinity": 2.77}, "gap": 4.08}, "one-shot HSE06": {"top": {"ionisation_energy": 6.75, "electron_affinity": 1.53}, "bottom": {"ionisation_energy": 7.6, "electron_affinity": 2.38}, "gap": 5.22}}, "r²SCAN+rVV10_sites": [{"what": "La", "depth_under_the_top_layer_A": -0.35, "coordination": 5.9, "bond_A": 2.41, "bader_charge_e": 2.16}, {"what": "La", "depth_under_the_top_layer_A": -0.58, "distances_to_those_before_A": [3.84], "coordination": 5.0, "bond_A": 2.337, "bader_charge_e": 2.14}, {"what": "O vacancy", "depth_under_the_top_layer_A": -1.2, "distances_to_those_before_A": [3.61, 2.04]}]}, "in the second layer": {"search": "PET-MAD relaxed 807 starts, of which 0 left the phase, and r²SCAN+rVV10 relaxed 3. Of PET-MAD's starts, 4 came from the forms that like dopants or hosts take. The others ended +0.11 and +0.12 eV from this one.", "r²SCAN+rVV10_change_in_the_bonds_far_from_them_A": 0.02, "that_change_in_each_layer_from_the_top_A": [0.19, 0.3, 0.09, 0.03, 0.01, 0.01], "solution_energy_eV_per_La": {"r²SCAN+rVV10": 1.112, "r²SCAN": 1.105, "PBEsol": 0.924, "LDA": 0.804, "one-shot HSE06": 1.003, "methods_agree_on_the_sign": "yes"}, "change_from_the_undoped_film_in_the_top's_vacuum_over_the_bottom's_eV": {"r²SCAN+rVV10": -0.18, "r²SCAN": -0.18, "PBEsol": -0.16, "LDA": -0.16}, "the_film's_own_edges_eV": {"r²SCAN+rVV10": {"top": {"ionisation_energy": 6.66, "electron_affinity": 3.05}, "bottom": {"ionisation_energy": 6.84, "electron_affinity": 3.23}, "gap": 3.61}, "one-shot HSE06": {"top": {"ionisation_energy": 7.42, "electron_affinity": 2.59}, "bottom": {"ionisation_energy": 7.59, "electron_affinity": 2.76}, "gap": 4.83}}, "r²SCAN+rVV10_sites": [{"what": "La", "depth_under_the_top_layer_A": 3.39, "coordination": 6.4, "bond_A": 2.358, "bader_charge_e": 2.12}, {"what": "La", "depth_under_the_top_layer_A": 3.13, "distances_to_those_before_A": [3.61], "coordination": 6.9, "bond_A": 2.414, "bader_charge_e": 2.13}, {"what": "O vacancy", "depth_under_the_top_layer_A": 3.46, "distances_to_those_before_A": [2.11, 1.71]}]}, "in the middle": {"search": "PET-MAD relaxed 844 starts, of which 0 left the phase, and r²SCAN+rVV10 relaxed 2. Of PET-MAD's starts, 5 came from the forms that like dopants or hosts take. The others ended +0.22 eV from this one.", "r²SCAN+rVV10_change_in_the_bonds_far_from_them_A": 0.02, "that_change_in_each_layer_from_the_top_A": [0.02, 0.1, 0.35, 0.07, 0.02, 0.01], "solution_energy_eV_per_La": {"r²SCAN+rVV10": 1.243, "r²SCAN": 1.249, "PBEsol": 1.098, "LDA": 1.017, "one-shot HSE06": 1.177, "methods_agree_on_the_sign": "yes"}, "change_from_the_undoped_film_in_the_top's_vacuum_over_the_bottom's_eV": {"r²SCAN+rVV10": -0.41, "r²SCAN": -0.41, "PBEsol": -0.36, "LDA": -0.36}, "the_film's_own_edges_eV": {"r²SCAN+rVV10": {"top": {"ionisation_energy": 6.45, "electron_affinity": 2.51}, "bottom": {"ionisation_energy": 6.86, "electron_affinity": 2.92}, "gap": 3.94}, "one-shot HSE06": {"top": {"ionisation_energy": 7.2, "electron_affinity": 2.02}, "bottom": {"ionisation_energy": 7.61, "electron_affinity": 2.43}, "gap": 5.18}}, "r²SCAN+rVV10_sites": [{"what": "La", "depth_under_the_top_layer_A": 6.53, "coordination": 6.5, "bond_A": 2.37, "bader_charge_e": 2.13}, {"what": "La", "depth_under_the_top_layer_A": 6.31, "distances_to_those_before_A": [3.76], "coordination": 5.7, "bond_A": 2.365, "bader_charge_e": 2.14}, {"what": "O vacancy", "depth_under_the_top_layer_A": 6.12, "distances_to_those_before_A": [4.13, 1.59]}]}}, "r²SCAN+rVV10_structure_with_the_dopants_in_the_top_layer": {"cell_A": [[13.386, 0.0, 0.0], [3.221, 6.509, 0.0], [0.0, 0.0, 32.2]], "fractional_positions": {"O": "0.7402 0.8378 0.7823; 0.1596 0.4753 0.7784; 0.4373 0.9521 0.7716; 0.9054 0.9955 0.7705; 0.0301 0.1825 0.7658; 0.6917 0.4964 0.7652; 0.4230 0.5638 0.7599; 0.5535 0.1609 0.7555; 0.8992 0.5249 0.7396; 0.2401 0.1493 0.7234; 0.7451 0.1706 0.7204; 0.0188 0.6882 0.7167; 0.2368 0.7612 0.7116; 0.5316 0.6960 0.7110; 0.6958 0.8340 0.7033; 0.8985 0.2232 0.6863; 0.3972 0.2169 0.6853; 0.5723 0.3476 0.6736; 0.0746 0.3427 0.6733; 0.8524 0.8689 0.6657; 0.3582 0.8691 0.6643; 0.1953 0.5150 0.6545; 0.6982 0.5124 0.6513; 0.0612 0.8909 0.6450; 0.5578 0.8899 0.6352; 0.8992 0.5354 0.6260; 0.3995 0.5369 0.6257; 0.1787 0.0594 0.6206; 0.6770 0.0672 0.6189; 0.8622 0.1758 0.6081; 0.3543 0.1921 0.6076; 0.0488 0.5919 0.5880; 0.5520 0.5769 0.5854; 0.2278 0.7095 0.5767; 0.7286 0.7108 0.5750; 0.0087 0.2346 0.5694; 0.5062 0.2352 0.5686; 0.3498 0.8815 0.5567; 0.8485 0.8831 0.5557; 0.2100 0.2569 0.5420; 0.7112 0.2569 0.5411; 0.0522 0.9042 0.5287; 0.5518 0.9037 0.5281; 0.8322 0.4286 0.5218; 0.3302 0.4301 0.5217; 0.0095 0.5541 0.5107; 0.5081 0.5559 0.5097; 0.2036 0.9501 0.4902; 0.7022 0.9528 0.4896; 0.3801 0.0776 0.4782; 0.8811 0.0764 0.4780; 0.1597 0.6023 0.4718; 0.6605 0.6018 0.4710; 0.0018 0.2490 0.4585; 0.5008 0.2497 0.4582; 0.8631 0.6236 0.4442; 0.3625 0.6237 0.4436; 0.2041 0.2716 0.4312; 0.7044 0.2709 0.4311; 0.9838 0.7958 0.4244; 0.4833 0.7964 0.4243; 0.1618 0.9219 0.4129; 0.6619 0.9213 0.4127; 0.3530 0.3225 0.3920; 0.8532 0.3230 0.3920; 0.0340 0.4428 0.3809; 0.5339 0.4429 0.3806; 0.3116 0.9716 0.3740; 0.8119 0.9713 0.3740; 0.1547 0.6155 0.3612; 0.6545 0.6154 0.3611; 0.0152 0.9937 0.3471; 0.5151 0.9937 0.3470; 0.8584 0.6400 0.3335; 0.3582 0.6402 0.3335; 0.1354 0.1664 0.3263; 0.6355 0.1661 0.3263; 0.8149 0.2782 0.3145; 0.3146 0.2785 0.3145; 0.0100 0.6880 0.2952; 0.5099 0.6882 0.2951; 0.1858 0.8186 0.2845; 0.6859 0.8185 0.2844; 0.4629 0.3444 0.2779; 0.9630 0.3444 0.2779; 0.8012 0.9882 0.2543; 0.3011 0.9882 0.2543; 0.6674 0.3509 0.2458; 0.1674 0.3508 0.2458; 0.0175 0.0168 0.2349; 0.5174 0.0169 0.2349; 0.2842 0.5307 0.2313; 0.7842 0.5305 0.2313; 0.9737 0.6612 0.2177; 0.4737 0.6610 0.2177", "La": "0.0971 0.8280 0.7633; 0.3560 0.3070 0.7563", "Hf": "0.6099 0.8419 0.7546; 0.8568 0.2871 0.7466; 0.0763 0.3798 0.7391; 0.5868 0.3918 0.7377; 0.8367 0.8402 0.7359; 0.3671 0.8364 0.7294; 0.2573 0.2051 0.6575; 0.7576 0.1998 0.6561; 0.0163 0.6547 0.6505; 0.2374 0.7506 0.6465; 0.5212 0.6510 0.6458; 0.7352 0.7558 0.6425; 0.4948 0.2021 0.6359; 0.9988 0.2009 0.6356; 0.9093 0.5716 0.5598; 0.4080 0.5694 0.5591; 0.1725 0.0161 0.5521; 0.6705 0.0198 0.5512; 0.3878 0.1209 0.5459; 0.8886 0.1203 0.5457; 0.1502 0.5691 0.5387; 0.6512 0.5690 0.5370; 0.0623 0.9368 0.4620; 0.5614 0.9383 0.4616; 0.3232 0.3857 0.4541; 0.8245 0.3843 0.4540; 0.0403 0.4887 0.4489; 0.5399 0.4884 0.4484; 0.3024 0.9352 0.4406; 0.8026 0.9353 0.4404; 0.2133 0.3053 0.3651; 0.7134 0.3052 0.3650; 0.9761 0.7540 0.3567; 0.4758 0.7544 0.3565; 0.1946 0.8514 0.3504; 0.6946 0.8511 0.3503; 0.9538 0.3077 0.3432; 0.4535 0.3076 0.3432; 0.1248 0.1230 0.2627; 0.6248 0.1230 0.2626; 0.8700 0.6725 0.2621; 0.3699 0.6725 0.2621; 0.8444 0.2319 0.2537; 0.3444 0.2320 0.2537; 0.1014 0.6753 0.2454; 0.6014 0.6753 0.2453"}}, "run_times": ["a crystal's r²SCAN+rVV10 relaxation in VASP, with steps from PET-MAD (12 atoms): 473 s on 16 vCPUs (AMD EPYC).", "a search of the faces with the learned potential PET-MAD, 4 runs (72 to 144 atoms): 205 to 879 s each on 16 vCPUs (AMD EPYC, Intel Xeon).", "a film's r²SCAN+rVV10 relaxation in VASP, with steps from PET-MAD (72 atoms): 1,183 s on 16 vCPUs (AMD EPYC).", "a film's r²SCAN+rVV10 relaxation in VASP, with steps from PET-MAD, 9 runs (143 to 144 atoms): 1,365 to 5,318 s each on 32 vCPUs (AMD EPYC, Intel Xeon).", "a search of the dopants' sites with the learned potential PET-MAD, 12 runs (143 atoms): 606 to 1,077 s each on 32 vCPUs (AMD EPYC, Intel Xeon).", "a search of the dopants' sites with the learned potential PET-MAD, 3 runs (143 atoms): 118 to 185 s each on 8 vCPUs (AMD EPYC, Intel Xeon).", "a film's single points in VASP, in r²SCAN+rVV10, r²SCAN, PBEsol and the LDA, with Bader's charges by critic2, 4 runs (143 to 144 atoms): 2,759 to 6,178 s each on 32 vCPUs (AMD EPYC, Intel Xeon).", "a film's one-shot HSE06 single point in VASP, after one in r²SCAN+rVV10, 4 runs (143 to 144 atoms): 3,570 to 8,504 s each on 32 vCPUs (AMD EPYC, Intel Xeon).", "a crystal's single points in VASP, in r²SCAN+rVV10, r²SCAN, PBEsol and the LDA, with Bader's charges by critic2, 2 runs (5 to 24 atoms): 186 to 278 s each on 8 vCPUs (AMD EPYC, Intel Xeon).", "a crystal's one-shot HSE06 single point in VASP, after one in r²SCAN+rVV10 (24 atoms): 340 s on 16 vCPUs (Intel Xeon).", "a crystal's r²SCAN+rVV10 relaxation in VASP, with steps from PET-MAD (5 atoms): 461 s on 8 vCPUs (AMD EPYC).", "a crystal's one-shot HSE06 single point in VASP, after one in r²SCAN+rVV10, 2 runs (5 to 12 atoms): 135 to 155 s each on 8 vCPUs (AMD EPYC).", "a crystal's single points in VASP, in r²SCAN+rVV10, r²SCAN, PBEsol and the LDA, with Bader's charges by critic2 (12 atoms): 176 s on 16 vCPUs (AMD EPYC)."]}